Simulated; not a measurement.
{"formula": "C4H12CuN10O2", "space_group": "P2_1/c", "property": "band gap and magnetic moments under pressure", "method": {"name": "r²SCAN+rVV10, from cells of slightly less and more volume with the shape and atoms relaxed, at 0 K", "program": "dft", "known_error": "In our tests of r²SCAN on nine mostly stiff crystals without moments, the gap's dE/d ln V was on average 1.0 eV from the measured one and its dE/dP 7 meV per GPa, though a soft crystal's error per GPa can be many times that, and those tests say nothing of a magnet's slopes."}, "notes": ["Its molecules, chains or layers are only weakly bound to one another, so the modulus, and any slope per GPa, is rough.", "The remaining notes are on the crystal's structure and ground state.", "Without a U, the gap in r²SCAN+rVV10 of a compound with moments on an open d shell can be several times too narrow.", "r²SCAN+rVV10 can choose the wrong magnetic order, or give one to a crystal that really has none."], "caution": "The crystal's structure or ground state is in some doubt; see the notes after the results.", "structure": {"cell": {"a": 6.795, "b": 8.751, "c": 8.979, "beta": 108.06}, "sites": [["Cu", "2a", 0, 0, 0], ["C", "4e", 0.017, 0.2105, 0.7682], ["C", "4e", 0.2219, 0.2329, 0.888], ["O", "4e", 0.3923, 0.5483, 0.2234], ["N", "4e", 0.0608, 0.7288, 0.3731], ["N", "4e", 0.1173, 0.6122, 0.7032], ["N", "4e", 0.2498, 0.7087, 0.9318], ["N", "4e", 0.2671, 0.0902, 0.9798], ["N", "4e", 0.2833, 0.6133, 0.8304], ["H", "4e", 0.2151, 0.1727, 0.466], ["H", "4e", 0.3407, 0.2597, 0.8333], ["H", "4e", 0.3165, 0.012, 0.9146], ["H", "4e", 0.383, 0.1056, 0.0833], ["H", "4e", 0.3374, 0.6205, 0.1376], ["H", "4e", 0.4917, 0.0133, 0.6893]], "relaxed_in": "r²SCAN+rVV10", "starting_structure": "a measured one from the Crystallography Open Database"}, "values": {"gap_slope_with_pressure_meV_per_GPa": -188, "gap_slope_with_log_volume_eV": 3.45, "least_direct_gap_slope_with_log_volume_eV": 3.31, "log_moment_slope_with_log_volume": null, "hydrostatic_bulk_modulus_GPa": 18.4}, "ground_state": {"method": "r²SCAN+rVV10", "program": "dft", "energy_above_hull_meV_per_atom": 204, "band_gap_eV": 1.53, "magnetic_order": "ferromagnetic", "kind_of_order_is_decided_in_this_method": false}, "notes_on_the_results": {"notes": ["With 2% less and more volume (steps of 0.02 in ln V), and the shape and atoms relaxed, in the same magnetic order, the pressure changes by +0.40 and −0.34 GPa, which is a bulk modulus of 18.4 GPa. Each 1% of volume changes a by 0.52%, b by 0.47% and c by −0.09%, and the angles too.", "The r²SCAN+rVV10 gap changes by −67 meV when squeezed and by +71 meV when stretched, so dE/d ln V is 3.45 eV and dE/dP is −187.7 meV per GPa.", "The least direct gap changes by −64 meV when squeezed and by +69 meV when stretched, so its dE/d ln V is 3.31 eV and its dE/dP is −179.9 meV per GPa.", "The moments are too weak for a slope, at 0.040 μB per atom. From the squeezed cell to the stretched one, the integral of the spin density's size is 0.040, 0.040 and 0.040 μB per atom.", "The remaining notes are on the crystal's structure and ground state.", "Its volume ends 6% smaller than in the measured structure from which it began. The calculation leaves out thermal and zero-point expansion.", "The magnetic order is undecided, since the lowest states are too close to rank with confidence."]}, "run_times": {"this_property": ["r²SCAN+rVV10 relaxation in a fixed cell, 9 runs (58 atoms, 72 k-points, spin-polarised): from 34 s (1 step) to 2.1 min (5 steps) on 16 vCPUs, summing to 13 min.", "r²SCAN+rVV10 single point with band energies, 3 runs (58 atoms, 72 k-points, bands at 32 k-points, spin-polarised): 30 to 36 s each on 16 vCPUs (AMD EPYC), summing to 1.7 min.", "Together these used 4.0 vCPU-hours."]}}